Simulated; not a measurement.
{"formula": "CsW3Br3Cl4", "space_group": "P-31c", "property": "infrared spectrum", "method": {"name": "r²SCAN+U+rVV10 (U = 3 eV on W), from the harmonic vibrations at Γ and the Born charges, with the response to a field in r²SCAN+U (U = 3 eV on W)", "program": "dft", "known_error": "In our tests of r²SCAN on 200 measured infrared and Raman lines of 41 crystals, half of the frequencies were within 1.6% and nine in ten within 7%, soft ones worst, but no intensity was compared with a measurement."}, "notes": ["By symmetry, the optical modes are 10A1g + 21Eg, seen in Raman spectra alone; 11A2u + 22Eu, seen in infrared spectra alone; and 11A1u + 11A2g, seen in neither.", "Only a few kinds of bond are examined in naming a mode's motion, so it may also stretch others.", "The lines are at their harmonic, transverse frequencies. Stability away from Γ wasn't calculated. Intensities are areas, averaged over directions and for a mole of the formula as it's written. A relative one has the largest as 100, and is null where symmetry forbids the line. Brackets give the direction of the field that is absorbed. Only the main shares of the kinetic energy are given.", "The values leave out spin–orbit coupling.", "The remaining notes are on the crystal's structure and ground state.", "A U works against bonds between atoms of Mo or W, and favours moments in their place. There are such bonds in this crystal, whose energy above the hull may therefore be much too high, unless the competing phases have them too.", "In our tests on five chlorides and bromides, the gap in r²SCAN with a U was up to 1.5 eV too narrow.", "With spin–orbit coupling a gap in r²SCAN+U+rVV10 is usually too narrow, so it needn't be nearer the real one than the gap without."], "caution": "Some of these results are doubtful; see the notes after them.", "structure": {"cell": {"a": 10.037, "c": 14.723}, "sites": [["Cs", "2b", 0, 0, 0], ["Cs", "2c", "1/3", "2/3", 0.25], ["W", "12i", 0.1824, 0.517, 0.6778], ["Br", "12i", 0.0426, 0.3522, 0.0836], ["Cl", "4f", "1/3", "2/3", 0.5421], ["Cl", "12i", 0.0454, 0.3734, 0.8212]], "relaxed_in": "r²SCAN+U+rVV10 (U = 3 eV on W)", "starting_structure": "a measured one from the Crystallography Open Database"}, "values": {"infrared_active_lines": 33, "strongest_line_cm-1": 170, "its_intensity_km_per_mol": 95.7, "total_intensity_km_per_mol": 548, "highest_polar_longitudinal_frequency_cm-1": 324, "lines": [{"frequency_cm-1": 9, "symmetry": "A2u (∥ c)", "relative_intensity": 3, "raman_active": false, "kinetic_energy": "Cs 59%, Br 23%"}, {"frequency_cm-1": 23, "symmetry": "Eu (⊥ c)", "relative_intensity": 0, "raman_active": false, "kinetic_energy": "Br 50%, W 23%, Cl 16%"}, {"frequency_cm-1": 25, "symmetry": "Eg", "relative_intensity": null, "raman_active": true, "kinetic_energy": "W 57%, Br 16%"}, {"frequency_cm-1": 26, "symmetry": "A1u", "relative_intensity": null, "raman_active": false, "kinetic_energy": "Cs 87%"}, {"frequency_cm-1": 28, "symmetry": "A2g", "relative_intensity": null, "raman_active": false, "kinetic_energy": "Cs 69%, W 16%"}, {"frequency_cm-1": 30, "symmetry": "A2u (∥ c)", "relative_intensity": 4, "raman_active": false, "kinetic_energy": "Cs 93%"}, {"frequency_cm-1": 33, "symmetry": "A2g", "relative_intensity": null, "raman_active": false, "kinetic_energy": "W 51%, Cs 29%"}, {"frequency_cm-1": 39, "symmetry": "Eg", "relative_intensity": null, "raman_active": true, "kinetic_energy": "Br 52%, W 30%, Cl 18%"}, {"frequency_cm-1": 44, "symmetry": "A2g", "relative_intensity": null, "raman_active": false, "kinetic_energy": "Br 39%, W 37%, Cl 24%"}, {"frequency_cm-1": 44, "symmetry": "Eu (⊥ c)", "relative_intensity": 19, "raman_active": false, "kinetic_energy": "Cs 86%"}, {"frequency_cm-1": 45, "symmetry": "Eg", "relative_intensity": null, "raman_active": true, "kinetic_energy": "Cs 86%"}, {"frequency_cm-1": 48, "symmetry": "Eu (⊥ c)", "relative_intensity": 0, "raman_active": false, "kinetic_energy": "Cs 67%, Br 30%"}, {"frequency_cm-1": 50, "symmetry": "A2u (∥ c)", "relative_intensity": 2, "raman_active": false, "kinetic_energy": "Cs 32%, W 29%, Br 20%"}, {"frequency_cm-1": 52, "symmetry": "Eu (⊥ c)", "relative_intensity": 11, "raman_active": false, "kinetic_energy": "Cs 47%, Br 43%"}, {"frequency_cm-1": 61, "symmetry": "Eg", "relative_intensity": null, "raman_active": true, "kinetic_energy": "Br 91%"}, {"frequency_cm-1": 63, "symmetry": "Eu (⊥ c)", "relative_intensity": 0, "raman_active": false, "kinetic_energy": "Br 81%"}, {"frequency_cm-1": 64, "symmetry": "A1u", "relative_intensity": null, "raman_active": false, "kinetic_energy": "Br 97%"}, {"frequency_cm-1": 65, "symmetry": "A1g", "relative_intensity": null, "raman_active": true, "kinetic_energy": "Br 98%"}, {"frequency_cm-1": 70, "symmetry": "A2u (∥ c)", "relative_intensity": 3, "raman_active": false, "kinetic_energy": "Br 85%"}, {"frequency_cm-1": 70, "symmetry": "A2g", "relative_intensity": null, "raman_active": false, "kinetic_energy": "Br 91%"}, {"frequency_cm-1": 74, "symmetry": "A1g", "relative_intensity": null, "raman_active": true, "kinetic_energy": "Br 93%"}, {"frequency_cm-1": 76, "symmetry": "A1u", "relative_intensity": null, "raman_active": false, "kinetic_energy": "Br 82%"}, {"frequency_cm-1": 77, "symmetry": "Eg", "relative_intensity": null, "raman_active": true, "kinetic_energy": "Br 93%"}, {"frequency_cm-1": 82, "symmetry": "Eg", "relative_intensity": null, "raman_active": true, "kinetic_energy": "Br 95%"}, {"frequency_cm-1": 82, "symmetry": "Eu (⊥ c)", "relative_intensity": 2, "raman_active": false, "kinetic_energy": "Br 52%, Cs 23%, W 16%"}, {"frequency_cm-1": 91, "symmetry": "Eg", "relative_intensity": null, "raman_active": true, "kinetic_energy": "Br 53%, W 32%, Cl 15%"}, {"frequency_cm-1": 92, "symmetry": "Eu (⊥ c)", "relative_intensity": 21, "raman_active": false, "kinetic_energy": "Br 66%, Cs 29%"}, {"frequency_cm-1": 98, "symmetry": "Eu (⊥ c)", "relative_intensity": 2, "raman_active": false, "kinetic_energy": "Br 55%, W 22%"}, {"frequency_cm-1": 98, "symmetry": "A2g", "relative_intensity": null, "raman_active": false, "kinetic_energy": "Br 61%, W 27%"}, {"frequency_cm-1": 98, "symmetry": "A2u (∥ c)", "relative_intensity": 0, "raman_active": false, "kinetic_energy": "Br 59%, W 27%"}, {"frequency_cm-1": 125, "symmetry": "Eu (⊥ c)", "relative_intensity": 0, "raman_active": false, "kinetic_energy": "Br 58%, W 34%"}, {"frequency_cm-1": 127, "symmetry": "Eg", "relative_intensity": null, "raman_active": true, "kinetic_energy": "Br 59%, W 36%"}, {"frequency_cm-1": 161, "symmetry": "A1g", "relative_intensity": null, "raman_active": true, "kinetic_energy": "Cl 63%, W 19%, Br 18%"}, {"frequency_cm-1": 161, "symmetry": "Eg", "relative_intensity": null, "raman_active": true, "kinetic_energy": "Cl 59%, W 28%"}, {"frequency_cm-1": 161, "symmetry": "Eu (⊥ c)", "relative_intensity": 4, "raman_active": false, "kinetic_energy": "Cl 65%, W 31%"}, {"frequency_cm-1": 161, "symmetry": "A1u", "relative_intensity": null, "raman_active": false, "kinetic_energy": "Cl 67%, W 21%"}, {"frequency_cm-1": 167, "symmetry": "A1g", "relative_intensity": null, "raman_active": true, "kinetic_energy": "Br 80%"}, {"frequency_cm-1": 169, "symmetry": "A1u", "relative_intensity": null, "raman_active": false, "kinetic_energy": "Br 87%"}, {"frequency_cm-1": 170, "symmetry": "Eu (⊥ c)", "relative_intensity": 100, "raman_active": false, "kinetic_energy": "Br 76%"}, {"frequency_cm-1": 171, "symmetry": "A2u (∥ c)", "relative_intensity": 58, "raman_active": false, "kinetic_energy": "Br 81%, W 15%"}, {"frequency_cm-1": 171, "symmetry": "Eg", "relative_intensity": null, "raman_active": true, "kinetic_energy": "Br 69%, Cl 16%"}, {"frequency_cm-1": 172, "symmetry": "A2g", "relative_intensity": null, "raman_active": false, "kinetic_energy": "Br 78%"}, {"frequency_cm-1": 176, "symmetry": "Eg", "relative_intensity": null, "raman_active": true, "kinetic_energy": "Cl 93%"}, {"frequency_cm-1": 176, "symmetry": "Eu (⊥ c)", "relative_intensity": 0, "raman_active": false, "kinetic_energy": "Cl 95%"}, {"frequency_cm-1": 182, "symmetry": "A1u", "relative_intensity": null, "raman_active": false, "kinetic_energy": "Cl 96%"}, {"frequency_cm-1": 182, "symmetry": "A1g", "relative_intensity": null, "raman_active": true, "kinetic_energy": "Cl 93%"}, {"frequency_cm-1": 184, "symmetry": "Eg", "relative_intensity": null, "raman_active": true, "kinetic_energy": "Cl 92%"}, {"frequency_cm-1": 184, "symmetry": "Eu (⊥ c)", "relative_intensity": 0, "raman_active": false, "kinetic_energy": "Cl 92%"}, {"frequency_cm-1": 189, "symmetry": "Eu (⊥ c)", "relative_intensity": 0, "raman_active": false, "kinetic_energy": "Cl 83%, W 15%"}, {"frequency_cm-1": 189, "symmetry": "Eg", "relative_intensity": null, "raman_active": true, "kinetic_energy": "Cl 84%"}, {"frequency_cm-1": 193, "symmetry": "A2u (∥ c)", "relative_intensity": 9, "raman_active": false, "kinetic_energy": "Cl 82%, W 18%", "motion": "stretches W–Cl"}, {"frequency_cm-1": 194, "symmetry": "A2g", "relative_intensity": null, "raman_active": false, "kinetic_energy": "Cl 80%, W 19%", "motion": "stretches W–Cl"}, {"frequency_cm-1": 200, "symmetry": "Eg", "relative_intensity": null, "raman_active": true, "kinetic_energy": "Cl 64%, W 35%", "motion": "stretches W–Cl"}, {"frequency_cm-1": 200, "symmetry": "Eu (⊥ c)", "relative_intensity": 25, "raman_active": false, "kinetic_energy": "Cl 62%, W 36%", "motion": "stretches W–Cl"}, {"frequency_cm-1": 201, "symmetry": "A1g", "relative_intensity": null, "raman_active": true, "kinetic_energy": "W 75%, Cl 25%"}, {"frequency_cm-1": 201, "symmetry": "A1u", "relative_intensity": null, "raman_active": false, "kinetic_energy": "W 75%, Cl 25%"}, {"frequency_cm-1": 204, "symmetry": "Eg", "relative_intensity": null, "raman_active": true, "kinetic_energy": "W 55%, Cl 44%"}, {"frequency_cm-1": 205, "symmetry": "Eu (⊥ c)", "relative_intensity": 1, "raman_active": false, "kinetic_energy": "W 54%, Cl 45%"}, {"frequency_cm-1": 206, "symmetry": "A2u (∥ c)", "relative_intensity": 7, "raman_active": false, "kinetic_energy": "Cl 67%, W 32%", "motion": "stretches W–Cl"}, {"frequency_cm-1": 207, "symmetry": "A2g", "relative_intensity": null, "raman_active": false, "kinetic_energy": "Cl 68%, W 30%", "motion": "stretches W–Cl"}, {"frequency_cm-1": 211, "symmetry": "A1u", "relative_intensity": null, "raman_active": false, "kinetic_energy": "W 75%, Cl 25%", "motion": "stretches W–Cl"}, {"frequency_cm-1": 211, "symmetry": "A1g", "relative_intensity": null, "raman_active": true, "kinetic_energy": "W 75%, Cl 25%", "motion": "stretches W–Cl"}, {"frequency_cm-1": 216, "symmetry": "Eg", "relative_intensity": null, "raman_active": true, "kinetic_energy": "Cl 50%, W 46%", "motion": "stretches W–Cl"}, {"frequency_cm-1": 216, "symmetry": "Eu (⊥ c)", "relative_intensity": 0, "raman_active": false, "kinetic_energy": "Cl 65%, W 35%", "motion": "stretches W–Cl"}, {"frequency_cm-1": 217, "symmetry": "Eu (⊥ c)", "relative_intensity": 9, "raman_active": false, "kinetic_energy": "W 50%, Cl 45%", "motion": "stretches W–Cl"}, {"frequency_cm-1": 218, "symmetry": "Eg", "relative_intensity": null, "raman_active": true, "kinetic_energy": "Cl 52%, W 43%", "motion": "stretches W–Cl"}, {"frequency_cm-1": 221, "symmetry": "Eu (⊥ c)", "relative_intensity": 0, "raman_active": false, "kinetic_energy": "W 56%, Br 35%", "motion": "stretches W–Br"}, {"frequency_cm-1": 222, "symmetry": "Eg", "relative_intensity": null, "raman_active": true, "kinetic_energy": "W 53%, Br 32%, Cl 15%", "motion": "stretches W–Br"}, {"frequency_cm-1": 262, "symmetry": "A2u (∥ c)", "relative_intensity": 43, "raman_active": false, "kinetic_energy": "W 77%, Cl 16%"}, {"frequency_cm-1": 264, "symmetry": "Eu (⊥ c)", "relative_intensity": 98, "raman_active": false, "kinetic_energy": "W 72%, Cl 21%"}, {"frequency_cm-1": 264, "symmetry": "Eg", "relative_intensity": null, "raman_active": true, "kinetic_energy": "W 74%, Cl 19%"}, {"frequency_cm-1": 264, "symmetry": "A2g", "relative_intensity": null, "raman_active": false, "kinetic_energy": "W 83%"}, {"frequency_cm-1": 273, "symmetry": "A1g", "relative_intensity": null, "raman_active": true, "kinetic_energy": "W 62%, Cl 34%", "motion": "stretches W–Cl and W–Br"}, {"frequency_cm-1": 274, "symmetry": "A1u", "relative_intensity": null, "raman_active": false, "kinetic_energy": "W 61%, Cl 34%", "motion": "stretches W–Cl and W–Br"}, {"frequency_cm-1": 292, "symmetry": "A2u (∥ c)", "relative_intensity": 7, "raman_active": false, "kinetic_energy": "Cl 95%", "motion": "stretches W–Cl"}, {"frequency_cm-1": 292, "symmetry": "A2g", "relative_intensity": null, "raman_active": false, "kinetic_energy": "Cl 97%", "motion": "stretches W–Cl"}, {"frequency_cm-1": 301, "symmetry": "Eg", "relative_intensity": null, "raman_active": true, "kinetic_energy": "Cl 74%, W 25%", "motion": "stretches W–Cl"}, {"frequency_cm-1": 301, "symmetry": "Eu (⊥ c)", "relative_intensity": 89, "raman_active": false, "kinetic_energy": "Cl 73%, W 27%", "motion": "stretches W–Cl"}, {"frequency_cm-1": 303, "symmetry": "Eg", "relative_intensity": null, "raman_active": true, "kinetic_energy": "Cl 73%, W 27%", "motion": "stretches W–Cl"}, {"frequency_cm-1": 303, "symmetry": "Eu (⊥ c)", "relative_intensity": 1, "raman_active": false, "kinetic_energy": "Cl 73%, W 27%", "motion": "stretches W–Cl"}, {"frequency_cm-1": 311, "symmetry": "A1g", "relative_intensity": null, "raman_active": true, "kinetic_energy": "Cl 67%, W 32%", "motion": "stretches W–Cl"}, {"frequency_cm-1": 312, "symmetry": "A1u", "relative_intensity": null, "raman_active": false, "kinetic_energy": "Cl 63%, W 34%", "motion": "stretches W–Cl"}, {"frequency_cm-1": 321, "symmetry": "A2u (∥ c)", "relative_intensity": 50, "raman_active": false, "kinetic_energy": "Cl 84%, W 16%", "motion": "stretches W–Cl"}, {"frequency_cm-1": 322, "symmetry": "A2g", "relative_intensity": null, "raman_active": false, "kinetic_energy": "Cl 87%", "motion": "stretches W–Cl"}, {"frequency_cm-1": 327, "symmetry": "A1g", "relative_intensity": null, "raman_active": true, "kinetic_energy": "Cl 78%, W 21%", "motion": "stretches W–Cl"}, {"frequency_cm-1": 327, "symmetry": "A1u", "relative_intensity": null, "raman_active": false, "kinetic_energy": "Cl 81%, W 18%", "motion": "stretches W–Cl"}]}, "ground_state": {"method": "r²SCAN+U+rVV10", "program": "dft", "energy_above_hull_meV_per_atom": 239, "magnetic_order": "none"}, "notes_on_the_results": {"notes": ["The second strongest line, at 264 cm⁻¹, is 98% as strong as the strongest, so a small error could make them change places.", "The Born charges, as means over directions and each element's atoms, are 1.47 for Cs, 1.40 for W, −1.13 for Br and −0.57 for Cl. A line's dipole needn't follow from the mean Born charges, since their principal values run from 1.02 to 1.99 for W, from −2.37 to −0.42 for Br and from −1.25 to −0.16 for Cl.", "The polar mode at 9 cm⁻¹ is so soft that a small error in the forces would move it far.", "The lowest vibration at Γ, at 9 cm⁻¹, is too near zero to tell whether the crystal would distort.", "The remaining notes are on the crystal's structure and ground state.", "The crystal's relaxation began in space group P31c with 44 atoms in the primitive cell, and ended within 0.03 Å of the higher symmetry of space group P-31c.", "The lowest calculated mixture of competing phases rests on the fitted energy of W, with which that metal's compounds are usually off by 0.1 eV for each of its atoms, and seldom by over 0.3. Alloys and other metal-rich compounds of W are left out in r²SCAN+U+rVV10, and one of them might lower the mixture.", "The ground state's band edges weren't searched for again with spin–orbit coupling, so its gap with that may be too wide."]}, "run_times": {"this_property": ["r²SCAN+U+rVV10 finite-difference Γ-point phonons with their ground state (44 atoms, 12 k-points): 17 min on 16 vCPUs (Intel Xeon).", "r²SCAN+U DFPT permittivity and Born charges with their ground state (44 atoms, 12 k-points, further k-points of its own for the field's response): 65 s on 16 vCPUs (AMD EPYC).", "Together these used 4.8 vCPU-hours."]}}